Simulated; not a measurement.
{"formula": "LuTa3O9", "space_group": "P2_1/m", "property": "lattice thermal conductivity", "of": {"temperature_K": 300}, "method": {"name": "harmonic phonons by finite displacements in r²SCAN", "program": "Our DFT code for the forces and phonopy 4.13 for the interpolation, with our own scripts for the force constants and sums", "known_error": "In our tests of r²SCAN, 11 of 136 crystals with a measured structure had an imaginary mode, and in 7 crystals whose lowest mode was at 20i to 73i cm⁻¹, VASP's lay within 9 cm⁻¹ of it."}, "notes": ["Wavevectors q are in the reciprocal axes of the conventional cell.", "The values leave out spin–orbit coupling.", "The remaining notes are on the crystal's structure and ground state.", "In a wide-gap oxide of Ti, V, Nb, Ta, Mo or W, the gap in r²SCAN is typically 0 to 15% below the measured edge of absorption, by our tests."], "caution": "The crystal's structure or ground state is in some doubt; see the notes after the results.", "structure": {"cell": {"a": 5.192, "b": 7.406, "c": 8.219, "beta": 92.52}, "sites": [["Lu", "2e", 0.0325, 0.25, 0.4344], ["Ta", "2a", 0, 0, 0], ["Ta", "4f", 0.4715, 0.0079, 0.6968], ["O", "2e", 0.1049, 0.25, 0.9771], ["O", "2e", 0.3269, 0.25, 0.651], ["O", "2e", 0.4158, 0.25, 0.313], ["O", "4f", 0.1443, 0.5673, 0.7829], ["O", "4f", 0.2557, 0.5461, 0.4669], ["O", "4f", 0.3292, 0.5588, 0.1187]], "relaxed_in": "r²SCAN", "starting_structure": "a calculated one from the Materials Project"}, "values": {"conductivity_W_per_m_K": null}, "ground_state": {"method": "r²SCAN", "program": "our DFT code", "energy_above_hull_meV_per_atom": 5, "magnetic_order": "none"}, "notes_on_the_results": {"notes": ["No conductivity was calculated, since the Boltzmann equation needs every phonon to be real.", "There are imaginary modes at 4 of the 8 wavevectors that were calculated. The lowest calculated mode is 28i cm⁻¹ at q = (1/2, 0, 1/2). It has 99% of its kinetic energy on Ta, and moves the atoms mostly along b. Ta moves furthest. So the crystal would distort at 0 K, unless zero-point motion prevents it. Heat can make such a structure stable, which harmonic phonons can't show.", "The remaining notes are on the crystal's structure and ground state.", "Learned potentials relaxed some other structures of this formula and put them higher, and DFT didn't calculate them, so one may still be lower."]}, "run_times": {"this_property": ["Our DFT code, r²SCAN single point, 47 runs (26 atoms, 32 k-points): 33 to 79 s each on 4 vCPUs, summing to 40 min.", "Our DFT code, r²SCAN single point, 149 runs (52 atoms, 16 k-points): 17 to 42 s each on 16 vCPUs, summing to 60 min.", "Our DFT code, r²SCAN DFPT permittivity and Born charges with their ground state (26 atoms, 36 k-points, further k-points of its own for the field's response): 37 s on 16 vCPUs (AMD EPYC).", "phonopy, phonon spectrum and thermal properties from given force constants (26 atoms): 8 s on 4 vCPUs (AMD EPYC).", "phonopy, phonon density of states from given force constants (26 atoms): 3 s on 4 vCPUs (AMD EPYC).", "Together these used 19 vCPU-hours."]}}